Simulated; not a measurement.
{"formula": "C18H12CrF6", "space_group": "P-1", "property": "band gap", "method": {"name": "HSE06, without phonons or spin–orbit coupling, but for the values that name the coupling", "program": "dft", "known_error": ""}, "notes": ["Coordinates of k are in the reciprocal axes of the conventional cell."], "structure": {"cell": {"a": 6.278, "b": 7.287, "c": 8.809, "alpha": 96.24, "beta": 100.36, "gamma": 112.86}, "sites": [["Cr", "1a", 0, 0, 0], ["C", "2i", 0.0206, 0.1071, 0.2402], ["C", "2i", 0.0126, 0.2559, 0.1515], ["C", "2i", 0.1908, 0.0261, 0.2333], ["C", "2i", 0.1743, 0.3232, 0.0552], ["C", "2i", 0.3539, 0.0941, 0.138], ["C", "2i", 0.3451, 0.2422, 0.0483], ["C", "2i", 0.3536, 0.4506, 0.6035], ["C", "2i", 0.353, 0.5982, 0.5169], ["C", "2i", 0.5007, 0.3531, 0.5865], ["H", "2i", 0.1237, 0.6878, 0.8473], ["H", "2i", 0.1101, 0.9511, 0.6918], ["H", "2i", 0.1899, 0.9063, 0.2963], ["H", "2i", 0.16, 0.4292, -0.019], ["H", "2i", 0.479, 0.0268, 0.1288], ["H", "2i", 0.4615, 0.2874, 0.969], ["F", "2i", 0.2152, 0.4033, 0.7043], ["F", "2i", 0.2159, 0.6958, 0.5351], ["F", "2i", 0.5001, 0.2107, 0.6697]], "relaxed_in": "r²SCAN+rVV10", "starting_structure": "a measured one from the Crystallography Open Database"}, "values": {"band_gap_eV": 2.69, "gap_type": "indirect", "valence_top_at": "zone-boundary point k = (−0.5, 0.5, 0.5)", "conduction_bottom_at": "Γ", "least_direct_gap_eV": 2.79, "least_direct_gap_at": "Γ", "band_gap_with_spin_orbit_eV": 2.69}, "ground_state": {"method": "r²SCAN+rVV10", "program": "dft", "energy_above_hull_meV_per_atom": 395, "band_gap_eV": 1.21, "magnetic_order": "none"}, "notes_on_the_results": {"notes": ["Spin–orbit coupling doesn't change the gap in r²SCAN on this structure, and so is taken not to change HSE06's.", "The remaining notes are on the crystal's structure and ground state.", "Its volume ends 10% smaller than in the measured structure from which it began. The calculation leaves out thermal and zero-point expansion."]}, "run_times": {"this_property": ["HSE06 single point with band energies (37 atoms, 60 k-points, bands at 6 k-points): 41 s on 32 vCPUs (AMD EPYC).", "r²SCAN single point, 2 runs (37 atoms): 8 s (36 k-points) and 16 s (120 k-points) on 16 vCPUs (AMD EPYC).", "r²SCAN single point with band energies, 2 runs (37 atoms, 36 k-points): 8 s (bands at 29 k-points) and 12 s (bands at 117 k-points) on 16 vCPUs (AMD EPYC).", "r²SCAN+SOC single point with band energies (37 atoms, 36 k-points, with a search for the band edges over many further k-points): 23 s on 16 vCPUs (AMD EPYC).", "Together these used 40 vCPU-minutes.", "Of these, the runs added for a study of the band edges with spin–orbit coupling (methods run: r²SCAN, r²SCAN+SOC) used 18 vCPU-minutes.", "A calculation may also rest on runs that weren't added for it."]}}